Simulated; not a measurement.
{"formula": "Sr(NO3)2", "space_group": "Pa-3", "property": "the electronic and static permittivities, Born charges and optical vibrations at Γ", "method": {"name": "the dielectric response, starting from the crystal as relaxed in PBE0", "program": "our DFT code", "run_in": "PBE0", "as_run": ["Our DFT code calculated the response to a field and the vibrations at Γ by perturbation theory in PBE0, for the relaxed crystal."], "by_quantity": ["birefringence: PBE0, of the electrons alone, at long wavelengths; in size", "refractive index: PBE0, of the electrons alone, at long wavelengths"], "in_general": "Perturbation theory gives the electronic permittivity and, except in most magnets, the Born charges. Where it can't take the ground state's functional, another stands in. Harmonic vibrations give the ions' part. Against measurements, r²SCAN's electronic permittivity was typically 5% off (HSE06's 2%), at worst 31% high or 66% low, and the top frequency 3%. Across 120 crystals, r²SCAN's static permittivity was typically 4% off below 20, and 21% above. Our DFT code gives the electrons' response and force constants. A repeat uses VASP. Our own scripts take slopes where runs give only forces or Berry phases, impose symmetry and sum rules, find the modes, and apply Gonze and Lee's formulas."}, "notes": ["Our DFT code calculated the response to a field and the vibrations at Γ by perturbation theory in PBE0, for the relaxed crystal."], "structure": {"cell": {"a": 7.845}, "sites": [["Sr", "4a", 0, 0, 0], ["N", "8c", 0.3416, 0.3416, 0.3416], ["O", "24d", 0.0295, 0.7293, 0.7837]], "relaxed_in": "PBE0", "starting_structure": "a measured one from the Crystallography Open Database"}, "values": {"electronic_permittivity": 2.35, "static_permittivity": 6.4, "refractive_index": 1.534, "birefringence": 0, "lowest_optical_vibration_at_Γ_in_cm⁻¹": 52, "highest_vibration_at_Γ_without_the_longitudinal_shift_in_cm⁻¹": 1527, "highest_vibration_at_Γ_with_the_longitudinal_shift_in_cm⁻¹": 1548}, "notes_on_the_results": {"notes": ["Electronic permittivity ε∞, with the ions held: 2.35. Well below the gap and above the vibrations, the mean gives a refractive index of 1.534.", "Born charges in e, as means over directions: Sr +2.48 (principal values +2.12, +2.67 and +2.67), N +2.03 (principal values +0.31, +2.89 and +2.89), O −1.09 (principal values −1.92, −0.98 and −0.37).", "Static permittivity, with the ions free and the cell held: 6.36. Of the 4.01 that the ions add to the mean, 1.34 comes from the vibration at 145 cm⁻¹ (kinetic energy 53% O, 33% Sr and 14% N), 0.80 from that at 100 cm⁻¹ (55% Sr and 44% O) and 0.65 from that at 118 cm⁻¹ (57% Sr and 38% O). The lowest vibration that adds 0.1 or more is at 52 cm⁻¹ (51% O and 39% Sr), and adds 0.30. The polar vibrations' mean frequency, weighted by what each adds and taken over inverse squares, is 107 cm⁻¹.", "Optical vibrations at Γ, without the longitudinal shift, run from 52 to 1527 cm⁻¹, and number 105. The lowest one's kinetic energy is 51% O and 39% Sr, and the highest one's 70% N and 29% O. With the field that a long polar wave brings, the highest frequency in any direction is 1548 cm⁻¹."]}, "run_times": {"this_calculation": ["Our DFT code, PBE0 DFPT Γ-point phonons with their ground state (36 atoms, 3×3×3 k-mesh): 36 min on 32 vCPUs (Intel Xeon).", "Our DFT code, PBE0 single point (36 atoms, 2×2×2 k-mesh): 37 s on 16 vCPUs (AMD EPYC).", "Our DFT code, PBE0 DFPT permittivity and Born charges with their ground state (36 atoms, 2×2×2 k-mesh): 2.5 min on 16 vCPUs (AMD EPYC).", "Together these used 20 vCPU-hours."]}}